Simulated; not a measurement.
{"formula": "Ni3AuSi6", "space_group": "R-3m", "property": "vacancy", "of": {"defect": "Ni vacancy", "site": ["Ni", "6c", 0, 0, 0.4245], "charge": 0}, "method": {"name": "r²SCAN supercell, relaxed in a fixed cell", "program": "dft", "known_error": "In 25 pure metals the vacancy's energy was 0.3 eV from the measured one on average and up to 1.1 eV off; no alloy or metallic compound was checked, and of magnetic compounds only two oxides, whose O vacancies were 0.3 and 0.9 eV too high."}, "notes": ["It is in a supercell of 70 atoms that repeats every 9.9 Å.", "In the compound the chemical potential of Ni is at most its element's, and wherever it is lower, the vacancy costs less by as much.", "An element's sites are numbered in the order in which the structure lists them.", "The values leave out spin–orbit coupling."], "structure": {"cell": {"a": 3.749, "c": 33.659}, "sites": [["Ni", "3a", 0, 0, 0], ["Ni", "6c", 0, 0, 0.4245], ["Au", "3b", 0, 0, 0.5], ["Si", "6c", 0, 0, 0.0697], ["Si", "6c", 0, 0, 0.2142], ["Si", "6c", 0, 0, 0.3574]], "relaxed_in": "r²SCAN", "starting_structure": "a calculated one from the Materials Project"}, "values": {"formation_energy_with_its_atom_put_in_its_element_eV": 2.27, "the_same_with_no_atom_moved_eV": 2.79, "element_as": "ferromagnetic fcc Ni (space group Fm-3m)", "change_of_net_moment_muB": 0.0}, "ground_state": {"method": "r²SCAN", "program": "dft", "energy_above_hull_meV_per_atom": 0, "magnetic_order": "none"}, "notes_on_the_results": {"notes": ["Of the sites that DFT relaxed, the cheapest is Ni2.", "Relaxing moves the nearest atoms: 7 Si by 0.11 Å inwards on average; 1 Au by 0.14 Å inwards.", "A learned potential (PET-OMat) gave DFT its first guesses, and found no other low minimum by pushing the atoms around this vacancy. Also relaxed: Ni1, 0.71 eV higher (its largest move is Si's 0.13 Å). That comparison is only on the relaxation's coarser k-points."]}, "run_times": {"this_property": ["The learned potential PET-OMat, relaxations of a supercell with a vacancy (69 atoms, 2 defect positions): 66 s on 16 vCPUs (AMD EPYC).", "r²SCAN relaxation in a fixed cell (69 atoms, 18 k-points, 4 steps): 5 s on one H100 GPU.", "r²SCAN relaxation in a fixed cell, 2 runs (18 k-points, 4 steps): 25 s (69 atoms) and 77 s (70 atoms) on 16 vCPUs.", "r²SCAN single point, 6 runs: from 17 s (10 atoms, 126 k-points) to 7.1 min (69 atoms, 18 k-points, spin-polarised) on 4 vCPUs, summing to 16 min.", "r²SCAN single point, 3 runs (69 atoms): from 4 s (18 k-points, spin-polarised) to 10 s (168 k-points) on one H100 GPU, summing to 19 s.", "Together these used 1.8 vCPU-hours and 24 s of an H100.", "Its runs, timed or not, include those on the perfect crystal, but not any shared ones behind its element's energy."]}}